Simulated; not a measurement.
{"formula": "Ti4FePd3", "space_group": "P4/mmm", "property": "magnetic moments under pressure", "method": {"name": "r²SCAN, from cells of slightly less and more volume with the shape and atoms relaxed, at 0 K", "program": "dft", "known_error": "In our tests of r²SCAN on three strongly magnetic metals, the net moment's fall with pressure was within 12% of the measured one in two of them, but three times too small in YFe₂, and in 29 crystals whose d ln m/d ln V was 1 or more, another meta-GGA found no magnetic order in half, and typically differed by a factor of two in the rest."}, "notes": ["The remaining notes are on the crystal's structure and ground state.", "r²SCAN puts the magnetic metals Cr, Fe and Co too low in energy beside many of their compounds, so one that has been made can seem unstable, most of all where that element is among its competing phases.", "r²SCAN can give a metal moments that are too large, or that the real one lacks, and can choose the wrong order."], "structure": {"cell": {"a": 2.896, "c": 14.267}, "sites": [["Ti", "2g", 0, 0, 0.105], ["Ti", "2g", 0, 0, 0.3684], ["Fe", "1c", 0.5, 0.5, 0], ["Pd", "1d", 0.5, 0.5, 0.5], ["Pd", "2h", 0.5, 0.5, 0.2335]], "relaxed_in": "r²SCAN", "starting_structure": "a calculated one from the Alexandria database"}, "values": {"log_moment_slope_with_log_volume": 3.16, "hydrostatic_bulk_modulus_GPa": 150}, "ground_state": {"method": "r²SCAN", "program": "dft", "energy_above_hull_meV_per_atom": 14, "magnetic_order": "antiferromagnetic"}, "notes_on_the_results": {"notes": ["With 2% less and more volume (steps of 0.02 in ln V), and the shape and atoms relaxed, in the same magnetic order, the pressure changes by +3.15 and −2.87 GPa, which is a bulk modulus of 150 GPa. Each 1% of volume changes a by 0.42% and c by 0.16%.", "The integral of the spin density's size, which is 0.59 μB per atom, changes by −6.43% when squeezed and by +6.20% when stretched, so d ln m/d ln V is 3.16."]}, "run_times": {"this_property": ["r²SCAN relaxation in a fixed cell, 7 runs (16 atoms, 392 k-points, spin-polarised): from 42 s (1 step) to 59 s (3 steps) on 16 vCPUs (AMD EPYC), summing to 6.2 min."]}}